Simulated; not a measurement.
{"formula": "SrNiCuGe", "space_group": "R3m", "property": "relaxed structure and formation energy", "method": {"name": "r²SCAN", "program": "dft", "known_error": "On alloys and other crystals with few anions or none in our tests, it missed measured formation enthalpies by 0.05 eV per atom and volumes by 1.5% on average. Its competing phases and elements may have used any of our builds. Put on one zero, their energies agreed within 0.13 meV per atom in nine of ten, but about one magnetic run in fifty ended in another state."}, "notes": ["A learned potential took the relaxation's first steps, and DFT finished it. No distortion of lower symmetry was looked for, except any that an order of spins or orbitals brings, so the crystal may be unstable against one.", "The hull is built from a list of measured and predicted phases of these elements, in the same method. Most of those were relaxed by a learned potential and then loosely by DFT, which in a few left the potential's cell as it was.", "In our tests the cohesive energies of 22 transition metals missed by 0.4 eV per atom on average, and a compound carries its elements' errors in proportion.", "The states at the Fermi level are averaged over about 0.1 eV.", "The formation energy is relative to fcc Sr (ferromagnetic in r²SCAN, unlike the real metal; the moments lower that metal by about 8 meV per Sr atom), ferromagnetic fcc Ni, fcc Cu and diamond Ge.", "Our list of phases has no other structure of this formula, so none was compared."], "structure": {"cell": {"a": 4.148, "c": 15.838}, "sites": [["Sr", "3a", 0, 0, 0], ["Ni", "3a", 0, 0, 0.1875], ["Cu", "3a", 0, 0, 0.8104], ["Ge", "3a", 0, 0, 0.5113]], "relaxed_in": "r²SCAN", "before_relaxation": {"source": "a calculated one from the Alexandria database", "space_group": "R3m", "cell": {"a": 4.188, "c": 15.95}, "sites": [["Sr", "3a", 0, 0, 0], ["Ni", "3a", 0, 0, 0.1887], ["Cu", "3a", 0, 0, 0.8088], ["Ge", "3a", 0, 0, 0.5126]]}}, "values": {"formation_energy_eV_per_atom": -0.353, "energy_above_hull_meV_per_atom": 63, "cohesive_energy_eV_per_atom": 3.91, "band_gap_eV": 0.0, "states_at_fermi_level_per_eV_per_atom": 0.46, "unenhanced_sommerfeld_coefficient_mJ_per_K2_per_mol_of_atoms": 1.09, "density_g_per_cm3": 5.96, "volume_Å3_per_atom": 19.67, "magnetic_order": "none", "dimensions_of_bonding": 3, "is_polar": true, "nearest_neighbours_Å": {"Ni–Ge": 2.4, "Cu–Ge": 2.46, "Sr–Ni": 2.97}, "neighbours": {"Sr": "4 Ni (1 at 2.97 and 3 at 3.33 Å), 4 Cu (1 at 3.00 and 3 at 3.30 Å) and 6 Ge (3 at 3.43 and 3 at 3.70 Å)", "Ni": "3 Ge at 2.40 Å, 3 Cu at 2.49 Å and 4 Sr (1 at 2.97 and 3 at 3.33 Å)", "Cu": "3 Ge at 2.46 Å, 3 Ni at 2.49 Å and 4 Sr (1 at 3.00 and 3 at 3.30 Å)", "Ge": "3 Ni at 2.40 Å, 3 Cu at 2.46 Å and 6 Sr (3 at 3.43 and 3 at 3.70 Å)"}, "lowest_mixture_of_other_formulas": [{"formula": "SrNiGe", "space_group": "P2_13", "share_of_atoms": 0.75, "formation_energy_eV_per_atom": -0.554, "structure_is_by_analogy": true}, {"formula": "Cu", "share_of_atoms": 0.25}], "energy_above_that_mixture_meV_per_atom": 63}, "notes_on_the_results": {"notes": ["The SrNiGe in the mixture lies 3 meV per atom below a measured form, which is in space group Pnma (COD 4335169).", "No lower state came from starting with parallel or opposed spins."]}, "run_times": {"relaxation_and_ground_state": ["The learned potential PET-OMat, first guess at the structure, which DFT may not use (4 atoms): 7 s on 4 vCPUs (Intel Xeon).", "r²SCAN single point, 7 runs: from 8 s (4 atoms, 500 k-points, light settings) to 33 s (8 atoms, 392 k-points, spin-polarised, light settings) on 4 vCPUs (AMD EPYC), summing to 1.7 min.", "r²SCAN single point, 2 runs (8 atoms, spin-polarised, light settings): 14 s (250 k-points) and 18 s (392 k-points) on 16 vCPUs (AMD EPYC).", "r²SCAN relaxation (4 atoms, 675 k-points, 5 steps): 17 s on 4 vCPUs (AMD EPYC).", "r²SCAN relaxation (4 atoms, 2,560 k-points, 5 steps): 15 s on 16 vCPUs (AMD EPYC).", "r²SCAN single point with band energies (4 atoms, 675 k-points, bands at 264 k-points): 24 s on 4 vCPUs (AMD EPYC).", "Together these used 22 vCPU-minutes."]}}